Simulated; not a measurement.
{"formula": "K3Pb2NpTe6", "space_group": "C2/m", "property": "Mössbauer parameters", "of": {"nucleus": "237Np"}, "method": {"name": "r²SCAN+rVV10", "program": "dft", "known_error": "In our tests its isomer shifts missed 6 measured ones by 6 mm/s on average, of a range of 92."}, "notes": ["The parameters are for atoms at rest. They are calculated with harder PAW data than usual. Velocities are for the γ ray of 59.54 keV.", "The isomer shift is against NpAl₂, from the density at the nucleus by a straight line that is fitted to the measured shifts of 6 sites. So few sites, of which only one is in a metal, make the known error itself unsure. The one of Np(VI) was missed by 16 mm/s when it was left out of the fit. We haven't compared this nucleus's calculated couplings with measured ones.", "Spin–orbit coupling is left out, which can move the gradients at and beside Pb, Np and Te. In our tests it moved some heavy elements' by next to nothing, and Bi's in Bi₂Se₃ by over half.", "The remaining notes are on the crystal's structure and ground state.", "A partly filled 5f shell has several states in r²SCAN, and a calculation can end in one that is up to 0.1 eV per atom above the lowest, with another gap and another ranking of the magnetic orders. In our tests, r²SCAN's volumes for metals with moments on uranium, plutonium or americium ran from 6% too small to 15% too large.", "The ground state's moments on neptunium are the spins alone, without the orbital moments that spin–orbit coupling brings. The real moments on neptunium, and their order, may be quite different, and in many such metals they vanish.", "r²SCAN+rVV10 can give a metal moments that are too large, or that the real one lacks, and can choose the wrong order."], "caution": "Some of these results are doubtful; see the notes after them.", "values": {"sites": {"Np": {"isomer_shift_mm_per_s": 1, "quadrupole_coupling_mm_per_s": null}}}, "structure": {"cell": {"a": 7.926, "b": 13.705, "c": 8.515, "beta": 108.04}, "sites": [["K", "2a", 0, 0, 0], ["K", "4g", 0, 0.3258, 0], ["Pb", "4h", 0, 0.1653, 0.5], ["Np", "2d", 0, 0.5, 0.5], ["Te", "4i", 0.2562, 0, 0.7166], ["Te", "8j", 0.2294, 0.3412, 0.7137]], "relaxed_in": "r²SCAN+rVV10", "starting_structure": "a calculated one from the Alexandria database"}, "ground_state": {"method": "r²SCAN+rVV10", "program": "dft", "energy_above_hull_meV_per_atom": 35, "magnetic_order": "antiferromagnetic", "kind_of_order_is_decided_in_this_method": false}, "notes_on_the_results": {"notes": ["At Np the quadrupole coupling comes out as 17.53 mm/s in size. That isn't given as a value, since a coarser mesh of k-points changes it by 16.52 mm/s.", "No quadrupole coupling is given as a value, since the f shell may be partly filled, and this calculation can't be relied on for which of its orbitals are filled.", "No hyperfine field is given, since at Np it usually comes mostly from the 5f electrons' orbital moment, which needs spin–orbit coupling.", "The remaining notes are on the crystal's structure and ground state.", "The magnetic order is undecided, since the lowest states are too close to rank with confidence.", "The ground state's Fermi level lies about 0.3 eV below a gap of about 0.7 eV, with 2 holes between them for every 24 atoms. DFT can miss strong correlation in the 5f bands of neptunium, so the real states at the Fermi level may be quite different."]}, "run_times": {"this_property": ["r²SCAN+rVV10 single point with electric field gradients, 2 runs (24 atoms, spin-polarised, 800 eV cutoff): 5.3 min (147 k-points) and 18 min (216 k-points) on 32 vCPUs."]}}